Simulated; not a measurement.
{"formula": "CaY2Ge4O12", "space_group": "Cmme", "property": "orbital make-up of the electronic states", "method": {"name": "r²SCAN, with Löwdin's projections of the states", "program": "our DFT code", "known_error": "In our tests on 61 crystals, our DFT code and VASP agreed within 0.05 eV on a centre and 1 point on a share nine times in ten, but another choice of orbitals often changes a share by 10 to 60% of itself, and typically moves a centre by 0.1 eV, or by 0.3 for an early metal's d and 0.7 for a metal's p."}, "notes": ["Our DFT code projects the states on free atoms' orbitals, made orthogonal by Löwdin's method, and our own script averages over energy, so counts and shares are approximate.", "A shell's centre is the mean energy of the middle 80% of its filled states, over all its element's atoms, and its marks are the means around their 10% and 90% points. Its count includes its share of the bonds, so a formally empty shell has one too.", "What a shell has below the lowest energy that is counted, as in the 2s bands of N, O and F, is left out, so its count can be short.", "Energies are from the valence-band top, and states are counted down to −12 eV, or −17 for Ge 4s. A shell may have gaps between its marks, so its centre is a mean and needn't be a level. Weight in a distant band can pull a mark far out, and the centre too.", "The shares of the highest filled and the lowest empty state are means over any states that are degenerate with them. Those within 0.3 eV can differ, since a flatter band nearby can outweigh that state.", "The empty d shell of Ca is projected on for the shares, and not for the counts.", "The d shells of Ca and Y are wide enough to take in part of the neighbours' states, so their weight in the filled states can be too high.", "The remaining notes are on the crystal's structure and ground state.", "The gap in r²SCAN is typically 20 to 30% too narrow, by our tests."], "caution": "Some of these results are doubtful; see the notes after them.", "structure": {"cell": {"a": 14.159, "b": 14.182, "c": 5.071}, "sites": [["Ca", "4c", 0, 0, 0], ["Y", "4a", 0.25, 0, 0], ["Y", "4e", 0.25, 0.25, 0], ["Ge", "16o", 0.1141, 0.1356, 0.4959], ["O", "8m", 0, 0.1304, 0.6478], ["O", "8n", 0.126, 0.25, 0.336], ["O", "16o", 0.1224, 0.0546, 0.2465], ["O", "16o", 0.1927, 0.1347, 0.7572]], "relaxed_in": "r²SCAN", "starting_structure": "a calculated one from the Materials Project"}, "values": {"filled_shells": {"Y 4d": {"electrons_per_atom": 1.1, "centre_eV": -2.72, "lower_mark_eV": -5.0, "upper_mark_eV": -1.1}, "Ge 4s": {"electrons_per_atom": 0.6, "centre_eV": -7.15, "lower_mark_eV": -9.3, "upper_mark_eV": -5.0}, "Ge 4p": {"electrons_per_atom": 1.0, "centre_eV": -4.0, "lower_mark_eV": -5.9, "upper_mark_eV": -2.2}, "O 2p": {"electrons_per_atom": 5.0, "centre_eV": -2.24, "lower_mark_eV": -5.3, "upper_mark_eV": -0.6}}, "shares_within_0.3_eV_of_the_valence_band_top_percent": {"O 2p": 96, "Ge 4p": 1, "Ca 3d": 1, "Y 4d": 1, "the rest": 2}, "shares_within_0.3_eV_of_the_conduction_band_bottom_percent": {"Ge 4s": 27, "O 2p": 15, "Y 4d": 3, "Ge 4p": 2, "Ca 3d": 1, "the rest": 53}, "shares_of_the_highest_filled_state_percent": {"O 2p": 95, "Y 4d": 2, "Ca 3d": 2, "the rest": 1}, "shares_of_the_lowest_empty_state_percent": {"Ge 4s": 26, "O 2p": 12, "Y 4d": 2, "Ge 4p": 1, "Ca 3d": 1, "the rest": 57}}, "ground_state": {"method": "r²SCAN", "program": "our DFT code", "energy_above_hull_meV_per_atom": 14, "magnetic_order": "none"}, "notes_on_the_results": {"notes": ["The rest of the states lies in shells that aren't named, such as most elements' outer s, or in no orbital, as between the atoms. At the conduction-band bottom it is so large that the named shells are a poor description. Most metals' empty p shells aren't projected on, so their neighbours' counts and shares take in part of that weight."]}, "run_times": {"this_property": ["Our DFT code, r²SCAN single point with density of states, 2 runs (38 atoms, 45 k-points, 396-point k-mesh for the density of states): 67 to 71 s each on 16 vCPUs (AMD EPYC).", "Of these, the runs added for the analysis of the shells (methods run: r²SCAN) used 18 vCPU-minutes.", "Of these, the runs added for the analysis of the band edges (methods run: r²SCAN) used 19 vCPU-minutes.", "A calculation may also rest on runs that weren't added for it."]}}